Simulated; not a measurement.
{"formula": "Pd4AuSe", "space_group": "C2/c", "property": "relaxed structure and formation energy", "method": {"name": "r²SCAN", "program": "dft", "known_error": "On alloys and other crystals with few anions or none in our tests, it missed measured formation enthalpies by 0.05 eV per atom and volumes by 1.5% on average. Its competing phases and elements may have used any of our builds. Put on one zero, their energies agreed within 0.13 meV per atom in nine of ten, but about one magnetic run in fifty ended in another state."}, "notes": ["A learned potential took the relaxation's first steps, and DFT finished it. No distortion of lower symmetry was looked for, except any that an order of spins or orbitals brings, so the crystal may be unstable against one.", "The values with spin–orbit coupling rest on a further run, with no atom moved. All the others leave it out.", "The hull is built from a list of measured and predicted phases of these elements, in the same method. Most of those were relaxed by a learned potential and then loosely by DFT, which in a few left the potential's cell as it was.", "In our tests the cohesive energies of 22 transition metals missed by 0.4 eV per atom on average, and a compound carries its elements' errors in proportion.", "The states at the Fermi level are averaged over about 0.1 eV.", "A label such as Pd1 counts that element's sites, in the structure's order.", "The formation energy is relative to fcc Pd (ferromagnetic in r²SCAN, unlike the real metal; the moments lower that metal by about 10 meV per Pd atom), fcc Au and trigonal Se.", "Our list of phases has no other structure of this formula, so none was compared."], "values": {"formation_energy_eV_per_atom": -0.085, "energy_above_hull_meV_per_atom": 94, "cohesive_energy_eV_per_atom": 3.81, "band_gap_eV": 0.0, "states_at_fermi_level_per_eV_per_atom": 0.57, "unenhanced_sommerfeld_coefficient_mJ_per_K2_per_mol_of_atoms": 1.34, "density_g_per_cm3": 11.66, "volume_Å3_per_atom": 16.66, "magnetic_order": "none", "formation_energy_with_spin_orbit_eV_per_atom": -0.083, "band_gap_with_spin_orbit_eV": 0.0, "states_at_fermi_level_with_spin_orbit_per_eV_per_atom": 0.58, "dimensions_of_bonding": 3, "is_polar": false, "nearest_neighbours_Å": {"Pd–Se": 2.43, "Pd–Au": 2.73}, "neighbours": {"Pd1": "1 Se at 2.48 Å, 6 Pd at 2.73 to 2.89 Å and 3 Au (1 at 2.78, 1 at 2.98 and 1 at 3.00 Å)", "Pd2": "2 Se at 2.43 and 2.48 Å (101° apart), 2 Au at 2.73 and 2.93 Å and 6 Pd at 2.75 to 3.17 Å", "Au": "10 Pd at 2.73 to 3.00 Å and 2 Au at 2.88 Å [anticuboctahedron]", "Se": "6 Pd (2 at 2.43 and 4 at 2.48 Å)"}, "lowest_mixture_of_other_formulas": [{"formula": "Pd4Se", "space_group": "P-42_1c", "share_of_atoms": 0.463, "formation_energy_eV_per_atom": -0.174, "structure_is_from": "the Materials Project"}, {"formula": "PdAu", "space_group": "I4_1/amd", "share_of_atoms": 0.333, "formation_energy_eV_per_atom": -0.111, "structure_is_from": "our own calculations"}, {"formula": "Pd7Se4", "space_group": "P2_12_12", "share_of_atoms": 0.204, "formation_energy_eV_per_atom": -0.302, "structure_is_from": "the Materials Project"}], "energy_above_that_mixture_meV_per_atom": 94}, "structure": {"cell": {"a": 14.102, "b": 5.287, "c": 5.43, "beta": 99.1}, "sites": [["Pd", "8f", 0.0824, 0.0936, 0.9323], ["Pd", "8f", 0.1672, 0.3621, 0.5777], ["Au", "4e", 0, 0.408, 0.25], ["Se", "4c", 0.25, 0.25, 0]], "relaxed_in": "r²SCAN", "before_relaxation": {"source": "a calculated one from the Alexandria database", "space_group": "C2/c", "cell": {"a": 14.322, "b": 5.332, "c": 5.438, "beta": 98.97}, "sites": [["Pd", "8f", 0.0826, 0.0945, 0.9307], ["Pd", "8f", 0.1674, 0.3624, 0.5743], ["Au", "4e", 0, 0.4071, 0.25], ["Se", "4c", 0.25, 0.25, 0]]}}, "notes_on_the_results": {"notes": ["No lower state came from starting with parallel spins."]}, "run_times": {"relaxation_and_ground_state": ["The learned potential PET-MAD, first guess at the structure, which DFT may not use (12 atoms): 13 s on 4 vCPUs (AMD EPYC).", "r²SCAN single point, 2 runs (12 atoms): 31 s (192 k-points, light settings) and 33 s (50 k-points, spin-polarised) on 4 vCPUs (Intel Xeon).", "r²SCAN single point, 3 runs (12 atoms): from 13 s (192 k-points, spin-polarised, light settings) to 28 s (480 k-points) on 16 vCPUs (Intel Xeon), summing to 56 s.", "r²SCAN relaxation (12 atoms, 216 k-points, 4 steps): 16 s on 16 vCPUs (Intel Xeon).", "r²SCAN single point with band energies (12 atoms, 240 k-points, bands at 356 k-points): 39 s on 16 vCPUs (Intel Xeon).", "r²SCAN single point with density of states (12 atoms, 100 k-points, 800-point k-mesh for the density of states): 32 s on 16 vCPUs (Intel Xeon).", "r²SCAN+SOC single point with density of states (12 atoms, 100 k-points, 800-point k-mesh for the density of states): 71 s on 16 vCPUs (Intel Xeon).", "Together these used 62 vCPU-minutes."]}}